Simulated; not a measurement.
{"formula": "RbK3Mg2Ge2", "space_group": "Pm", "property": "effective masses", "method": {"name": "r²SCAN without spin–orbit coupling or phonons, as the bare bands' conductivity masses, averaged over each edge's carriers at 300 K", "program": "The DFT code and BoltzTraP2 26.3.1", "known_error": "In our tests against HSE06 with spin–orbit coupling, r²SCAN's mean masses were 8% off for the electrons of 12 semiconductors and 13% off for the holes of nine, which were mostly too light."}, "notes": ["A carrier's mass is the harmonic mean over directions.", "The distance to the next band is the least at one k-point, among the states within 0.1 eV of the edge.", "Coordinates of k are in the reciprocal axes of the conventional cell."], "caution": "The crystal's structure or ground state is in some doubt; see the notes after the results.", "values": {"electron_mass_mₑ": 0.14, "electron_masses_by_direction_mₑ": {"along b": 0.11, "at 16° from [10−1]": 0.15, "at 15° from [101]": 0.18}, "electron_density_of_states_mass_mₑ": 0.13, "effective_density_of_conduction_states_at_300_K_per_cm3": 1.2e+18, "conduction_bottom_at": "Γ", "distance_to_the_next_conduction_band_eV": 0.34, "hole_mass_mₑ": 1.4, "hole_masses_by_direction_mₑ": {"at 6° from [10−1]": 0.85, "along b": 1.3, "at 7° from [101]": 4.8}, "hole_density_of_states_mass_mₑ": 1.8, "effective_density_of_valence_states_at_300_K_per_cm3": 6.1e+19, "valence_top_at": "zone-boundary point k = (0.5, 0, −0.5)", "distance_to_the_next_valence_band_eV": 0.26}, "structure": {"cell": {"a": 6.78, "b": 6.359, "c": 6.872, "beta": 104.4}, "sites": [["Rb", "1a", 0, 0, 0], ["K", "1a", 0.3416, 0, 0.6661], ["K", "1b", 0.08, 0.5, 0.4006], ["K", "1b", 0.7371, 0.5, 0.7341], ["Mg", "2c", 0.5415, 0.2504, 0.2016], ["Ge", "1a", 0.7813, 0, 0.4531], ["Ge", "1b", 0.2988, 0.5, 0.9513]], "relaxed_in": "r²SCAN", "starting_structure": "a calculated one from the Open Quantum Materials Database"}, "ground_state": {"method": "r²SCAN", "program": "dft", "energy_above_hull_meV_per_atom": 52, "magnetic_order": "none"}, "notes_on_the_results": {"notes": ["The remaining notes are on the crystal's structure and ground state.", "In r²SCAN, a gap as narrow as this crystal's is often half the real one, or less."]}, "run_times": {"this_property": ["r²SCAN single point with band energies (8 atoms, 90 k-points, bands at 60 k-points): 31 s on 4 vCPUs (Intel Xeon).", "r²SCAN single point with band energies, 5 runs (8 atoms, 90 k-points): from 15 s (bands at 296 k-points) to 24 s (bands at 320 k-points) on 16 vCPUs (Intel Xeon), summing to 98 s.", "BoltzTraP2, band interpolation and Boltzmann transport (8 atoms, 5 bands, 710 irreducible k-points): 20 s on 4 vCPUs (Intel Xeon).", "Together these used 30 vCPU-minutes."]}}